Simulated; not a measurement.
{"formula": "LaPuH2Cl4", "space_group": "P-6m2", "property": "electric field gradients and quadrupole couplings", "method": {"name": "r²SCAN+rVV10", "program": "dft", "known_error": "In our tests on 74 crystals, none a known magnet or with a U, 83 quadrupole couplings lay typically 10% from the measured ones, but small ones can be far off, and in four salts with nearly degenerate d orbitals Fe's Mössbauer splittings were mostly 1.6 to 3 times too large."}, "notes": ["The gradients are for atoms at rest. Vzz is the tensor's principal value of largest size. A coupling is the size of eQVzz/h, for the isotope's tabulated quadrupole moment Q (Stone, IAEA, INDC(NDS)-0833, 2021). A site's number counts its element's sites in the structure's order.", "Spin–orbit coupling is left out, which can move the gradients at and beside Pu. In our tests it moved some heavy elements' by next to nothing, and Bi's in Bi₂Se₃ by over half.", "The gradients are those of the magnetic state, whose order, uneven filling of the orbitals or slight distortion can give a site a gradient or an asymmetry that the structure's symmetry forbids. Where it makes a site's atoms differ, the largest is given. An NQR line leaves out the hyperfine field of that order, which would split it.", "Our tests had no ²H.", "The remaining notes are on the crystal's structure and ground state.", "A partly filled 5f shell has several states in r²SCAN, and a calculation can end in one that is up to 0.1 eV per atom above the lowest, with another gap and another ranking of the magnetic orders.", "r²SCAN puts the filled 5f levels of plutonium too high and the empty ones too low, so the real gap may be much wider than r²SCAN's, as it was by 1.5 to 2 eV in our tests of three dioxides.", "With spin–orbit coupling a gap in r²SCAN+rVV10 is usually too narrow, so it needn't be nearer the real one than the gap without.", "r²SCAN+rVV10 can choose the wrong magnetic order, or give one to a crystal that really has none."], "caution": "The crystal's structure or ground state is in some doubt; see the notes after the results.", "structure": {"cell": {"a": 3.959, "c": 12.826}, "sites": [["La", "1a", 0, 0, 0], ["Pu", "1b", 0, 0, 0.5], ["H", "1c", "1/3", "2/3", 0], ["H", "1f", "2/3", "1/3", 0.5], ["Cl", "2h", "1/3", "2/3", 0.3652], ["Cl", "2i", "2/3", "1/3", 0.1408]], "relaxed_in": "r²SCAN+rVV10", "starting_structure": "a calculated one from the Open Quantum Materials Database"}, "values": {"sites": {"La": {"Vzz_1e21_V_per_m2": 11.2, "asymmetry": 0.0, "isotope": "139La", "quadrupole_coupling_size_MHz": 55.6, "highest_NQR_line_MHz": 11.9}, "Pu": {"Vzz_1e21_V_per_m2": null}, "H1": {"Vzz_1e21_V_per_m2": -0.47, "asymmetry": 0.0, "isotope": "2H", "quadrupole_coupling_size_MHz": 0.033, "highest_NQR_line_MHz": 0.024}, "H2": {"Vzz_1e21_V_per_m2": -0.46, "asymmetry": 0.03, "isotope": "2H", "quadrupole_coupling_size_MHz": 0.032, "highest_NQR_line_MHz": 0.024}, "Cl1": {"Vzz_1e21_V_per_m2": 0.23, "asymmetry": 0.03, "Vzz_axis": "at 49° to its shortest bond (to Pu)", "isotope": "35Cl", "quadrupole_coupling_size_MHz": 0.449, "highest_NQR_line_MHz": 0.224}, "Cl2": {"Vzz_1e21_V_per_m2": 0.24, "asymmetry": 0.03, "Vzz_axis": "along c", "isotope": "35Cl", "quadrupole_coupling_size_MHz": 0.468, "highest_NQR_line_MHz": 0.234}}}, "ground_state": {"method": "r²SCAN+rVV10", "program": "dft", "energy_above_hull_meV_per_atom": 40, "magnetic_order": "antiferromagnetic", "kind_of_order_is_decided_in_this_method": false}, "notes_on_the_results": {"notes": ["In 10²¹ V/m², Vzz comes out as +24.4 (asymmetry 0.07) at Pu. That isn't given as a value, since the f shell may be partly filled, and this calculation can't be relied on for which of its orbitals are filled.", "By Löwdin's projections, Cl1's p orbital along the axis of Vzz holds 1.78 electrons, and the two across it 1.77 each on average; Cl2's p orbital along the axis of Vzz holds 1.79 electrons, and the two across it 1.80 each on average. These counts move charge from anions to cations, so they compare only between sites with like neighbours, and to about 0.03 electron. In our tests an imbalance of under 0.2 electron followed the gradient poorly.", "The remaining notes are on the crystal's structure and ground state.", "The ground state's moments on plutonium are the spins alone, without the orbital moments that spin–orbit coupling brings. The real moments on plutonium, and their order, may be quite different, or they may vanish.", "The magnetic order is undecided, since the states that were compared may fill their orbitals differently."]}, "run_times": {"this_property": ["r²SCAN+rVV10 single point with electric field gradients (32 atoms, 144 k-points, spin-polarised): 3.4 min on 16 vCPUs (Intel Xeon).", "r²SCAN+rVV10 single point (32 atoms, 144 k-points, spin-polarised): 3.3 min on 16 vCPUs (Intel Xeon).", "Together these used 1.8 vCPU-hours."]}}